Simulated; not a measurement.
{"formula": "Mg4ZrN4", "space_group": "P-1", "property": "lattice thermal conductivity", "of": {"temperature_K": 300}, "method": {"name": "the phonons' Boltzmann equation with three-phonon, four-phonon and isotope scattering, and wave-like tunnelling between branches, on forces from r²SCAN", "program": "The DFT code, phono3py 4.13 and FourPhonon 1.3, with our own scripts for the force constants", "known_error": "In our test of r²SCAN near 300 K on 44 crystals that are bonded in three dimensions, it lay typically 13% above single crystals' measured values and 50% above polycrystals', and one in ten was off by a factor of 2."}, "notes": ["The crystal is taken as perfectly ordered, and any mixing of its elements on one kind of site, as in a solid solution, would usually lower the conductivity, and greatly if their masses differ widely.", "The conductivity is a mean over directions, for the perfect lattice as it is at 0 K, whether or not that survives to this temperature.", "The force constants were fitted to the forces in 142 randomly displaced supercells, with Born charges found by perturbation theory with r²SCAN.", "The strongest bonds set the cubic forces' share, which says little of a loosely held atom.", "The carriers' medians are weighted by the heat that each mode carries, and that of the free path needn't be the product of the other two. These medians follow whichever modes still carry the heat, so more scattering can raise them.", "Branches are counted from the lowest at each wavevector.", "The phonons' mesh has 405 wavevectors, and a listed mode's share of the heat is that of all its equivalent wavevectors together. The modes nearest Γ also stand for the longer waves that the mesh misses, so their shares, and those of the lowest frequencies, depend on the mesh.", "Tunnelling between branches is in the conductivity, and is left out of the shares of the heat and of the medians.", "An element's sites are numbered in the order in which the structure lists them.", "Wavevectors q are in the reciprocal axes of the conventional cell.", "The remaining notes are on the crystal's structure and ground state.", "The gap in r²SCAN is typically 20 to 30% too narrow, by our tests."], "structure": {"cell": {"a": 5.596, "b": 5.639, "c": 8.385, "alpha": 70.53, "beta": 81.18, "gamma": 67.37}, "sites": [["Mg", "2i", 0.2175, 0.3341, 0.2824], ["Mg", "2i", 0.2402, 0.5535, 0.9287], ["Mg", "2i", 0.2445, 0.9963, 0.0808], ["Mg", "2i", 0.2572, 0.7359, 0.5003], ["Zr", "2i", 0.2306, 0.1092, 0.7172], ["N", "2i", 0.0056, 0.0846, 0.3043], ["N", "2i", 0.0219, 0.3168, 0.8826], ["N", "2i", 0.3465, 0.3388, 0.4947], ["N", "2i", 0.4952, 0.8009, 0.8993]], "relaxed_in": "r²SCAN", "starting_structure": "a calculated one from the Materials Project"}, "values": {"conductivity_W_per_m_K": 6.9, "conductivity_by_axis_W_per_m_K": {"a": 6.7, "b": 7.0, "c": 6.2}, "principal_conductivities_W_per_m_K": [6.1, 6.3, 8.2], "isotopically_pure_conductivity_W_per_m_K": 6.9, "conductivity_in_100_nm_grains_W_per_m_K": 4.4, "conductivity_by_axis_within_one_100_nm_grain_W_per_m_K": {"a": 4.4, "b": 4.6, "c": 3.9}, "frequency_below_which_heat_is_carried_in_100_nm_grains_cm-1": {"50%": 91, "90%": 260}, "percent_of_heat_by_the_lowest_three_branches_in_100_nm_grains": 71, "lattice_thermal_diffusivity_mm2_per_s": 2.8, "isochoric_heat_capacity_MJ_per_m3_K": 2.45, "heat_carriers": {"median_free_path_nm": 54, "median_speed_km_per_s": 4.6, "median_lifetime_ps": 10, "percent_of_heat_capacity_that_carries_half_the_heat": 0.47}, "frequency_below_which_heat_is_carried_cm-1": {"50%": 67, "90%": 174}, "percent_of_heat_by_frequency_cm-1": {"0 to 50": 27, "50 to 100": 44, "100 to 150": 15, "150 to 200": 5, "200 to 250": 2, "250 to 300": 2, "over 300": 5}, "percent_of_heat_by_branch": {"1": 21, "2": 41, "3": 20, "4": 4, "5": 2, "6": 2, "7 to 54": 10}, "modes_that_carry_the_most_heat": [{"branch": 2, "at": "q = (0, 0, 1/5)", "equivalent_wavevectors": 2, "frequency_cm-1": 38, "speed_km_per_s": 4.6, "lifetime_ps": 66, "percent_of_heat": 4.0}, {"branch": 2, "at": "q = (0, 1/9, 1/5)", "equivalent_wavevectors": 2, "frequency_cm-1": 49, "speed_km_per_s": 5.5, "lifetime_ps": 44, "percent_of_heat": 3.5}, {"branch": 3, "at": "q = (1/9, 0, 0)", "equivalent_wavevectors": 2, "frequency_cm-1": 59, "speed_km_per_s": 8.0, "lifetime_ps": 23, "percent_of_heat": 3.4}, {"branch": 2, "at": "q = (0, 1/9, 0)", "equivalent_wavevectors": 2, "frequency_cm-1": 33, "speed_km_per_s": 4.6, "lifetime_ps": 53, "percent_of_heat": 2.6}, {"branch": 2, "at": "q = (1/9, 1/9, 0)", "equivalent_wavevectors": 2, "frequency_cm-1": 40, "speed_km_per_s": 4.8, "lifetime_ps": 45, "percent_of_heat": 2.5}, {"branch": 3, "at": "q = (0, 0, 1/5)", "equivalent_wavevectors": 2, "frequency_cm-1": 66, "speed_km_per_s": 7.6, "lifetime_ps": 14, "percent_of_heat": 2.2}, {"branch": 2, "at": "q = (1/9, 0, 1/5)", "equivalent_wavevectors": 2, "frequency_cm-1": 57, "speed_km_per_s": 5.6, "lifetime_ps": 30, "percent_of_heat": 2.1}, {"branch": 3, "at": "q = (0, 1/9, 0)", "equivalent_wavevectors": 2, "frequency_cm-1": 58, "speed_km_per_s": 7.6, "lifetime_ps": 16, "percent_of_heat": 2.1}], "heat_capacity_weighted_anharmonic_linewidth_percent_of_frequency": 2.2, "cubic_forces_at_classical_thermal_displacements_percent_of_harmonic": 14, "four_phonon_percent_of_heat_carrying_phonons_scattering": 11, "tunnelling_percent_of_conductivity": 8}, "ground_state": {"method": "r²SCAN", "program": "dft", "energy_above_hull_meV_per_atom": 115, "magnetic_order": "none"}, "notes_on_the_results": {"notes": ["The direction of the lowest principal value lies 25° from the normal to a and b.", "The conductivity would be 14% higher without four-phonon scattering, and unchanged in the relaxation-time approximation.", "Our own correction for the longest sound waves, which phono3py's mesh samples poorly, gives 17% of the conductivity.", "The grains' walls are taken to scatter every phonon. The conductivity in grains includes 0.54 W/(m K) of tunnelling, which was calculated again with the walls' scattering added to the modes' widths. The values by axis within one grain include tunnelling.", "Tunnelling isn't calculated again for the mean values without four-phonon scattering and with one isotope of each element, but is held at 0.54 W/(m K).", "By the fitted force constants, the lowest optical mode at Γ is 118 cm⁻¹, with 56% of its kinetic energy on Mg (26% on Mg4 and 15% on Mg2) and 43% on N (19% on N3 and 10% on N1); and the lowest mode of the waves that double the cell, at q = (0, 0, 1/2), is 48 cm⁻¹, with 47% of its kinetic energy on Zr, 37% on Mg (14% on Mg2 and 13% on Mg3) and 17% on N. A mode can be low because its atoms are heavy, so these shares needn't show which atom is held most loosely.", "A separate calculation of its harmonic spectrum, by frozen waves, found no imaginary mode at its own wavevectors."]}, "run_times": {"this_property": ["Drawing of randomly displaced supercells: 3 s on 4 vCPUs (AMD EPYC).", "r²SCAN single point, 131 runs: from 11 s (54 atoms, 2×2×2 k-mesh) to 3.1 min (90 atoms, 6 k-points) on 4 vCPUs, summing to 84 min.", "r²SCAN single point, 15 runs: from 5 s (54 atoms, 2×2×2 k-mesh) to 16 s (90 atoms, 2×2×2 k-mesh) on 16 vCPUs, summing to 2.3 min.", "r²SCAN DFPT permittivity and Born charges with their ground state (18 atoms, 75 k-points, further k-points of its own for the field's response): 48 s on 16 vCPUs (AMD EPYC).", "phono3py and FourPhonon, phonon Boltzmann transport with three-phonon scattering and randomly sampled four-phonon processes, after a fit of force constants to given forces (18 atoms, 405 three-phonon q-points): 13 min on 16 vCPUs (AMD EPYC).", "Together these used 10 vCPU-hours."]}}